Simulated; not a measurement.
{"formula": "Na3MnGa3O8", "space_group": "R-3m", "property": "refractive index and optical absorption", "method": {"name": "r²SCAN+U by independent particles, moved to HSE06's gap, without excitons, local fields, phonons or spin–orbit coupling", "program": "dft", "known_error": "We have no test on magnets, and in our tests on 54 other crystals with direct gaps over 1.2 eV, it missed the refractive index measured below the gap by 3% on average."}, "notes": ["In a magnet one shift for all transitions is crude, and those within an ion's own shell, which colour many such crystals, are missing.", "The onsets share the error of HSE06's gap. In our tests on 44 magnetic insulators of 3d metals, HSE06 missed the measured gap, mostly an edge of absorption, by 0.7 eV on average, and was usually too wide.", "The remaining notes are on the crystal's structure and ground state.", "In our tests on oxides, the gap in r²SCAN with a U missed measured ones by 0.5 eV on average, and was about as often too wide as too narrow.", "r²SCAN+U can choose the wrong magnetic order, or give one to a crystal that really has none."], "caution": "Some of these results are doubtful; see the notes after them.", "structure": {"cell": {"a": 5.876, "c": 16.187}, "sites": [["Na", "9d", 0.5, 0, 0.5], ["Mn", "3a", 0, 0, 0], ["Ga", "9e", 0.5, 0, 0], ["O", "6c", 0, 0, 0.2691], ["O", "18h", 0.1601, 0.8399, 0.0632]], "relaxed_in": "r²SCAN+U (U = 1.7 eV on Mn)", "starting_structure": "a calculated one from the Alexandria database"}, "values": {"refractive_index_at_long_wavelengths": 1.9, "electronic_permittivity": 3.6, "refractive_index_at_589_nm": 1.95, "refractive_index_at_589_nm_by_polarisation": {"across c": 2.0, "along c": 1.83}, "birefringence_at_long_wavelengths": 0.146, "birefringence_at_589_nm": 0.167, "abbe_number": 25, "onset_of_direct_absorption_at_1_per_μm_eV": 4.35, "onset_above_band_gap_eV": 0.21, "onset_of_direct_absorption_at_10_per_μm_eV": 4.49, "direct_absorption_at_589_nm_per_μm": 0, "efficiency_of_an_ideal_solar_cell_0.5_μm_thick_by_direct_absorption_percent": 0.0}, "ground_state": {"method": "r²SCAN+U", "program": "dft", "energy_above_hull_meV_per_atom": 0, "magnetic_order": "antiferromagnetic"}, "notes_on_the_results": {"notes": ["Every transition is moved up by 1.13 eV, which makes the least direct gap 4.19 eV, as in HSE06. The band gap in HSE06 is 4.14 eV, and without phonons nothing is absorbed between the two.", "The transition across r²SCAN+U's least direct gap is weak: its Kane energy 2|p|²/m is 0.05 eV, as a mean over polarisations (0.07 across c and 0.02 along c). That is summed over the 2 transitions within about 0.03 eV of the lowest. The first transition at that point whose mean Kane energy is 1 eV or more lies 1.15 eV higher.", "Some polarisation reaches 1 per μm at 4.33 eV, and at 4.46 eV all of them do, a spread of 0.13 eV. By axis, it is first reached at 4.34 eV across c and 4.46 eV along c.", "Up to 11 eV, the mean ε₂, smoothed by 0.1 eV, has peaks of 3.1 at 5.6 eV, 3.6 at 6.6 eV and 2.0 at 9.3 eV.", "The order of its spins splits polarisations that the given structure makes alike, so the spread of the onsets is unsure, and the birefringence may owe something to that order."]}, "run_times": {"this_property": ["HSE06 single point with band energies (30 atoms, 24 k-points, bands at 4 k-points, spin-polarised): 1.8 min on 16 vCPUs (Intel Xeon).", "r²SCAN+U single point with independent-particle optics (30 atoms, 160 k-points, 216 bands, k·p interpolation between the k-points, spin-polarised): 5.0 min on 16 vCPUs (Intel Xeon).", "r²SCAN+U single point with independent-particle optics (30 atoms, 160 k-points, 1 k-point for the optics, 54 empty bands, spin-polarised): 2.2 min on 16 vCPUs (Intel Xeon).", "Together these used 2.4 vCPU-hours."]}}